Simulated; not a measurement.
{"formula": "GaP", "space_group": "P4_2/mnm", "property": "Bader charges", "method": {"name": "r²SCAN, with Bader's analysis of the density", "program": "our DFT code", "known_error": "In our tests on over 100 crystals, our DFT code's and VASP's mean charges of an element differed by 0.01 e in the median, and by about 0.3 e at most, in perchlorates, where our DFT code's match a calculation with all the electrons."}, "notes": ["A Bader charge is not an oxidation state: in a salt it's usually smaller, and in an alloy it also counts how the atoms share the space.", "Our own script averages the atoms' charges, and gives any maximum of the density on a bond between two like atoms of a non-metal or metalloid to those atoms.", "The remaining notes are on the crystal's structure and ground state.", "The gap in r²SCAN is typically 20 to 30% too narrow, by our tests."], "structure": {"cell": {"a": 6.655, "c": 3.859}, "sites": [["Ga", "4f", 0.1758, 0.1758, 0], ["P", "4g", 0.1832, 0.8168, 0]], "relaxed_in": "r²SCAN", "starting_structure": "a calculated one from the Alexandria database"}, "values": {"mean_charges_e": {"Ga": 0.92, "P": -0.92}, "mean_basin_volumes_Å3": {"Ga": 15.3, "P": 27.4}}, "ground_state": {"method": "r²SCAN", "program": "our DFT code", "energy_above_hull_meV_per_atom": 91, "magnetic_order": "none"}, "notes_on_the_results": {"notes": ["The remaining notes are on the crystal's structure and ground state.", "The crystal lies 91 meV per atom above another structure of this formula, a measured one (COD 9008846) in space group F-43m."]}, "run_times": {"this_property": ["Our DFT code, r²SCAN single point with Bader charges (8 atoms, 216 k-points): 7 s on 4 vCPUs (AMD EPYC)."]}}